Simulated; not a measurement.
{"formula": "YAgTe2", "space_group": "P3m1", "property": "surface energy and band edges", "of": {"face": "(1 0 -1 3)", "terminations": ["Ag, with Te at 0.26 Å and Y at 1.10 Å beneath it as cut", "Te, with Y at 0.69 Å beneath it as cut"]}, "method": {"name": "r²SCAN+rVV10 on a slab", "program": "dft"}, "notes": ["The cut breaks 4.9 Ag–Te (2.74 to 2.81 Å) and 3.3 Y–Te (3.04 to 3.14 Å) bonds per nm², for the two new faces together.", "The slab's two sides differ, so its energy and stress are their means, and any pair of numbers is in the order of the terminations.", "The slab is bare and stoichiometric. A learned potential (PET-OMat) chose its cut.", "The values leave out spin–orbit coupling.", "The remaining notes are on the crystal's structure and ground state.", "r²SCAN+rVV10 puts Cu's and Ag's filled d levels too high, so such a compound's gap is typically 0.6 to 1.1 eV too narrow, and can close.", "With spin–orbit coupling a gap in r²SCAN+rVV10 is usually too narrow, so it needn't be nearer the real one than the gap without."], "caution": "Some of these results are doubtful; see the notes after them.", "structure": {"cell": {"a": 4.459, "c": 7.276}, "sites": [["Ag", "1a", 0, 0, 0], ["Y", "1b", "1/3", "2/3", 0.4011], ["Te", "1a", 0, 0, 0.6241], ["Te", "1c", "2/3", "1/3", 0.1536]], "relaxed_in": "r²SCAN+rVV10", "starting_structure": "a calculated one from the Alexandria database", "slab": {"atoms": 40, "thickness_A": 20.5, "surface_cell": {"a": 4.46, "b": 13.86, "gamma": 80.7}}}, "values": {"mean_surface_energy_J_per_m2": null, "ionisation_energy_eV": null, "electron_affinity_eV": null}, "ground_state": {"method": "r²SCAN+rVV10", "program": "dft", "energy_above_hull_meV_per_atom": 31, "magnetic_order": "none"}, "notes_on_the_results": {"notes": ["As cut, the slab seems to have an electric field inside, from a polar cut or from charge that passes between its sides, and it wasn't relaxed. Another termination of this face needn't have one. Such a field tilts a slab's levels, and makes its energy depend on its thickness. So its figures are unreliable, and none is given as a value.", "The remaining notes are on the crystal's structure and ground state.", "Another structure of this formula, one from the Materials Project in space group P-42_1m, lies 29 meV per atom below the crystal."], "on_the_method": {"known_error": "None applies, since it gives no value."}}, "run_times": {"this_property": ["The learned potential PET-OMat, first guess at the structure, which DFT may not use (4 atoms): 8 s on 4 vCPUs (AMD EPYC).", "The learned potential PET-OMat, screening and relaxations of candidate slabs, 5 runs (at most 128 atoms): from 33 s (1 face) to 3.0 min (12 faces) on 16 vCPUs, summing to 6.3 min.", "r²SCAN+rVV10 single point, 11 runs: from 14 s (32 atoms, 10 k-points, cell with vacuum) to 2.5 min (24 atoms, 104 k-points, cell with vacuum) on 16 vCPUs, summing to 7.6 min.", "r²SCAN+rVV10 single point, 8 runs: from 7 s (4 atoms, 100 k-points) to 67 s (4 atoms, 1,768 k-points) on 4 vCPUs, summing to 3.3 min.", "r²SCAN+rVV10 relaxation in a fixed cell, 2 runs (8 k-points, cell with vacuum, 6 steps): 34 s (24 atoms) and 35 s (32 atoms) on 16 vCPUs.", "r²SCAN+rVV10 single point with band energies (32 atoms, 10 k-points, bands at 21 k-points, cell with vacuum): 46 s on 16 vCPUs (AMD EPYC).", "r²SCAN+rVV10 single point with band energies, 2 runs (4 atoms, bands at 1 k-point): 4 s (75 k-points) and 5 s (144 k-points) on 4 vCPUs (AMD EPYC).", "HSE06 single point with band energies (4 atoms, 144 k-points, bands at 1 k-point): 22 s on 16 vCPUs (AMD EPYC).", "HSE06 single point (24 atoms, 6 k-points, cell with vacuum): 48 s on 16 vCPUs (AMD EPYC).", "Together these used 4.8 vCPU-hours.", "These runs were for 5 cuts of its faces together."]}}